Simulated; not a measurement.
{"formula": "FeGa3", "space_group": "P4_2/mnm", "property": "relaxed structure and ground state", "method": {"name": "r²SCAN-L", "program": "VASP 6.6.1", "in_general": "The crystal is relaxed with density functional theory in VASP, a plane-wave PAW code, using r²SCAN-L, a meta-GGA functional that takes the density's Laplacian in place of the orbitals' kinetic energy, with spin. DFT starts from a learned potential's guess (PET-MAD or PET-OMat) where that lies near the starting structure, and from the starting structure too where the guess goes far. A few collinear magnetic orders are tried wherever a moment survives, and the relaxation keeps the starting symmetry unless such an order lowers it. All this is at 0 K, for perfectly ordered crystals, without zero-point energy, spin–orbit coupling, a Hubbard U or long-range dispersion forces. VASP gives the energies, forces and stresses, and our own optimiser moves the atoms and the cell, with the stress corrected for the finite cutoff. With moments it converges badly in VASP at these settings. In our tests on 16 small magnets a tenth of its runs failed, and only four crystals had a result after four or more hours on 16 CPUs. Four elements that it doesn't take here converged in it to energies that seem too low by over 0.1 eV per atom, and a compound could do the same.", "caveats": ["In our tests this functional took one or more elements, which it isn't run on, to energies that seem too low by over 0.1 eV per atom. A compound could do the same."]}, "values": {"volume_Å3_per_atom": 15.84, "density_g_per_cm3": 6.95, "formation_energy_eV_per_atom": -0.156, "band_gap_eV": 0.55, "least_direct_gap_eV": 0.8, "magnetic_order": "none"}, "structure": {"cell": {"a": 6.223, "c": 6.544}, "sites": [["Fe", "4f", 0.1571, 0.1571, 0], ["Ga", "4c", 0, 0.5, 0], ["Ga", "8j", 0.3446, 0.3446, 0.2638]], "relaxed_in": "r²SCAN-L", "starting_structure": "a measured one from the Crystallography Open Database", "before_relaxation": {"space_group": "P4_2/mnm", "cell": {"a": 6.263, "c": 6.555}, "sites": [["Fe", "4f", 0.1563, 0.1563, 0], ["Ga", "4c", 0, 0.5, 0], ["Ga", "8j", 0.3444, 0.3444, 0.262]]}}, "measured": ["Measured at an unlisted temperature: a = 6.263 Å and c = 6.555 Å (Häussermann et al., Journal of Solid State Chemistry 165, 94, 2002; COD 1534868). The relaxed volume is 1.4% smaller. In the measured cell, the relaxed fractional coordinates put every atom within 0.02 Å of its measured place."], "notes_on_the_results": {"notes": ["Relaxed FeGa₃: space group P4_2/mnm, 16 atoms in the primitive cell, 15.84 Å³ per atom, 6.95 g/cm³", "Neighbours: Fe has 8 Ga (2 at 2.35, 2 at 2.39 and 4 at 2.48 Å) and 1 Fe at 2.76 Å. Ga1 has 2 Fe at 2.35 Å (180° apart) and 8 Ga (4 at 2.81 and 4 at 2.92 Å). Ga2 has 3 Fe (1 at 2.39 and 2 at 2.48 Å) and 5 Ga (1 at 2.74, 2 at 2.81 and 2 at 2.92 Å).", "Formation energy: −0.156 eV per atom, from ferromagnetic bcc Fe (space group Im-3m) and α-Ga (space group Cmce).", "Magnetism: no moments survive from a start with parallel spins.", "Band gap (r²SCAN-L): 0.55 eV, indirect, from a point near k = (0.46, 0.34, 0.5) to a point near k = (0, 0, 0.4). The least direct gap is 0.80 eV, at a point near k = (0, 0, 0.38). Here k is in the reciprocal axes of the conventional cell."]}, "run_times": {"this_calculation": ["VASP, r²SCAN-L single point (16 atoms, 3×3×3 k-mesh, spin-polarised, light settings): 4.3 min on 4 vCPUs (Intel Xeon).", "VASP, r²SCAN-L single point, 2 runs (16 atoms): 12 min (5×5×5 k-mesh) and 24 min (128 k-points) on 16 vCPUs (AMD EPYC).", "The learned potential PET-OMat, finite-difference Hessian to precondition DFT's relaxation (16 atoms): 10 s on 4 vCPUs (AMD EPYC).", "VASP, r²SCAN-L relaxation (16 atoms, 36 k-points, 5 steps): 14 min on 16 vCPUs (AMD EPYC).", "VASP, r²SCAN-L single point with band energies (16 atoms, 5×5×5 k-mesh, bands at 87 k-points): 17 min on 16 vCPUs (AMD EPYC).", "Together these used 18 vCPU-hours."]}}